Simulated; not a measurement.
{"formula": "Cs2AgPu3O12", "space_group": "R-3m", "property": "relaxed structure and formation energy", "method": {"name": "r²SCAN+U (U = 1 eV on Pu)", "program": "dft", "known_error": "On 18 oxides and halides of Np and Pu in our tests, each left out of the fit of its elements' energies, it missed measured formation enthalpies by 0.04 eV per atom on average, but, partly against estimated enthalpies, it put some halides 0.05 to 0.27 too low."}, "notes": ["A learned potential took the relaxation's first steps, and DFT finished it. No distortion of lower symmetry was looked for, except any that an order of spins or orbitals brings, so the crystal may be unstable against one.", "The values with spin–orbit coupling rest on a further run, with no atom moved and the spins started along c. All the others leave it out.", "The hull is built from a list of measured and predicted phases of these elements, in the same method. Most of those were relaxed by a learned potential and then loosely by DFT, which in a few left the potential's cell as it was.", "The energies of the metals with a U, and of O₂, F₂ and Cl₂, each have a shift that is fitted to measured formation enthalpies.", "The density takes Pu's mass number as 244.", "A label such as O1 counts that element's sites, in the structure's order.", "The formation energy is relative to bcc Cs, fcc Ag, Pu's fitted energy and O₂'s fitted energy.", "Our list of phases has no other structure of this formula, so none was compared.", "The moments on plutonium are the spins alone, without the orbital moment, which opposes the spin and is usually as large or larger. The real moments on plutonium, and their order, may be quite different, or they may vanish.", "Plutonium has no stable isotope, so this crystal is radioactive.", "The formation energy isn't corrected for spin–orbit coupling.", "In our tests on NpO₂ and PuO₂, the gap in r²SCAN+U was 0.9 to 1.4 eV too narrow (against the measured gaps in McCleskey et al., J. Appl. Phys. 113, 013515, 2013).", "With spin–orbit coupling a gap in r²SCAN+U is usually too narrow, so it needn't be nearer the real one than the gap without.", "r²SCAN+U can choose the wrong magnetic order, or give one to a crystal that really has none."], "caution": "Some of these results are doubtful; see the notes after them.", "values": {"formation_energy_eV_per_atom": -2.13, "energy_above_hull_meV_per_atom": 66, "band_gap_eV": 1.01, "gap_is_direct": true, "least_direct_gap_eV": 1.01, "density_g_per_cm3": 6.6, "volume_Å3_per_atom": 18.13, "magnetic_order": "ferrimagnetic", "kind_of_order_is_decided_in_this_method": false, "net_moment_μB_per_formula_unit": 1.0, "band_gap_with_spin_orbit_eV": 0.66, "dimensions_of_bonding": 3, "is_polar": false, "nearest_neighbours_Å": {"Pu–O": 1.81, "Ag–O": 2.37, "Cs–O": 3.27}, "neighbours": {"Cs": "9 O (3 at 3.27, 3 at 3.39 and 3 at 3.62 Å) [9 more O at 4.00 to 4.07 Å]", "Ag": "6 O at 2.37 Å [AgO₆ octahedron, angles 82 to 98°]", "Pu": "6 O (2 at 1.81 and 4 at 2.10 Å, the nearest two 180° apart) [PuO₆ octahedron, uneven bonds, angles 86 to 94°]", "O1": "2 Pu at 2.10 Å (144° apart) and 2 Cs at 3.39 and 3.62 Å", "O2": "1 Pu at 1.81 Å, 1 Ag at 2.37 Å and 1 Cs at 3.27 Å"}, "shortest_distances_of_other_pairs_Å": {"Ag–Pu": 3.75, "Pu–Pu": 3.99}, "lowest_mixture_of_other_formulas": [{"formula": "CsPuO4", "space_group": "P2_1/c", "share_of_atoms": 0.667, "formation_energy_eV_per_atom": -2.352, "structure_is_by_analogy": true}, {"formula": "PuO2", "space_group": "Fm-3m", "share_of_atoms": 0.167, "formation_energy_eV_per_atom": -3.613, "structure_is_from": "the Materials Project"}, {"formula": "AgO", "space_group": "P2_1/c", "share_of_atoms": 0.111, "formation_energy_eV_per_atom": -0.23, "structure_is_from": "the Materials Project"}, {"formula": "O2", "share_of_atoms": 0.056}], "energy_above_that_mixture_meV_per_atom": 66}, "structure": {"cell": {"a": 7.974, "c": 17.782}, "sites": [["Cs", "6c", 0, 0, 0.3844], ["Ag", "3a", 0, 0, 0], ["Pu", "9d", 0.5, 0, 0.5], ["O", "18h", 0.1282, 0.8718, 0.1781], ["O", "18h", 0.1498, 0.8502, 0.9345]], "relaxed_in": "r²SCAN+U (U = 1 eV on Pu)", "before_relaxation": {"source": "a calculated one from the Alexandria database", "space_group": "R-3m", "cell": {"a": 8.004, "c": 18.441}, "sites": [["Cs", "6c", 0, 0, 0.3816], ["Ag", "3a", 0, 0, 0], ["Pu", "9d", 0.5, 0, 0.5], ["O", "18h", 0.1278, 0.8722, 0.1783], ["O", "18h", 0.1484, 0.8516, 0.9331]]}}, "notes_on_the_results": {"notes": ["Through its 6 O, Ag shares corners with 6 Pu. Through its 6 O, Pu shares corners with 2 Ag and 4 Pu (Pu–O–Pu 144°). That count leaves out Cs.", "The magnetic order is undecided, since the lowest states are too close to rank with confidence.", "Occupations of the f shells' natural orbitals, out of 1 for each spin, with U = 1 eV on Pu: Pu, majority 0.99, 0.64, 0.41, 0.39, 0.29, 0.26, 0.19 and minority 0.57, 0.29, 0.28, 0.23, 0.21, 0.18, 0.00. These 5f orbitals are found without spin–orbit coupling, which would mix them, so the real states are combinations of them.", "The electrons with a U may settle in several states, and this is the lowest that a search found in this cell.", "The band gap is direct, at Γ. Both edges of the gap belong to the majority spin."]}, "run_times": {"relaxation_and_ground_state": ["The learned potential PET-OMat, first guess at the structure, which DFT may not use (18 atoms): 10 s on 4 vCPUs (AMD EPYC).", "r²SCAN+U single point, 6 runs (18 atoms): from 34 s (3×3×3 k-mesh, spin-polarised) to 91 s (3×3×3 k-mesh, spin-polarised, light settings) on 4 vCPUs (Intel Xeon), summing to 5.8 min.", "r²SCAN+U single point, 11 runs (spin-polarised): from 30 s (18 atoms, 4×4×4 k-mesh, light settings) to 2.3 min (36 atoms, 98 k-points) on 16 vCPUs, summing to 11 min.", "r²SCAN+U search for the lowest filling of the orbitals, 2 runs (18 atoms, 2×2×2 k-mesh, spin-polarised, light settings): 68 s to 1.8 min each on 4 vCPUs (Intel Xeon).", "r²SCAN+U relaxation (18 atoms, 4×4×4 k-mesh, spin-polarised, 11 steps): 4.0 min on 16 vCPUs (Intel Xeon).", "r²SCAN+U single point with band energies, 3 runs (18 atoms, spin-polarised): from 29 s (3×3×3 k-mesh, bands at 10 k-points) to 1.8 min (196 k-points, bands at 86 k-points) on 16 vCPUs (Intel Xeon), summing to 4.0 min.", "r²SCAN+U+SOC single point with band energies, 2 runs (18 atoms, 3×3×3 k-mesh): 2.1 min (bands at 10 k-points) and 14 min (with a search for the band edges over many further k-points) on 16 vCPUs (Intel Xeon).", "Together these used 10 vCPU-hours."]}}